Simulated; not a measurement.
{"fragment": "AlH(CH3)2", "formula": "AlC2H7", "covered_by": "Al*, 16 in the cell, or 14.9 a nm²", "face": "RuAl(100)", "about": "Part of a network of reactions for the thermal atomic layer deposition of RuAl on itself. The slab was cut from the crystal at rev-vdW-DF2's lattice (a = 2.993 Å), and is 8.8 Å thick, with its lowest 57% of atoms held and Al outermost. In rev-vdW-DF2 it had the lowest surface energy of 8 endings of 5 low-index faces that aren't polar, each in its smallest cell, at chemical potentials midway between those of the film's equilibria with its two neighbouring solids. In rev-vdW-DF2's tests of this slab with Cl, CO and an adatom, a finer k-mesh than the energies' moved an energy of adsorption by up to 0.02 eV (0.9%), a wider cell (where the site was the same) by 0.02 eV (0.9%), and more held layers by 0.02 eV (1.2%), where the percentages are of those energies' mean size.", "method": "Plane-wave PAW DFT in our DFT code. rev-vdW-DF2 made the structures and vibrations, from starts that learned potentials proposed, and r²SCAN+rVV10, optB88-vdW and RPBE are single points on those structures. optB88-vdW is close kin to rev-vdW-DF2, so their agreement shows little. RPBE has no dispersion, so it binds large fragments too weakly, to the slab and to each other. A star marks what is adsorbed. Energies are electronic, with no zero-point energy unless they say so. PET-MAD ran with D3 dispersion. The slab is Al48Ru36, with its lowest 48 atoms held, in a cell of 1.07 nm² by 30 Å, with a dipole correction. Its k-mesh is 2×2 shifted for structures and 3×3 for energies, which are extrapolated from a Gaussian smearing of 0.2 eV. Each energy had a search for lower electronic states. rev-vdW-DF2's also tested for a magnet, and the other methods have spin only where it found one. In a bond or a structure the slab's atoms are marked (s) and the layer's (l), and z is from the slab's highest atom under the layer alone. Atoms count as bonded within 1.22 times the sum of their covalent radii plus 0.1 Å, and hollows of different stacking aren't told apart. Wavenumbers are with the slab held still, so by the reduced mass the stretch of a bond to one of its atoms is too low, by up to about half where that atom is much the lighter. The layer is held still too, so the stretch of a heavy atom's bond to one of its light atoms can be several times too low. The layer serves as the surface. Its atoms stay near their places in the lowest arrangement found in which all touch the slab, and none of the slab's moves by over about 1.8 Å. Each energy is taken against that layer alone. Whatever the equation names is added to the whole layer. Whether such a layer would form, or last at a process's temperature, isn't tested here.", "the_layer_alone_in_rev-vdW-DF2": {"copies_by_their_bonds": {"Al to 4 Al and 1 Ru": 8, "Al to 4 Al": 4, "no bond to the slab": 4}, "contacts_of_bonding_length_between_copies": {"Al–Al": 40}}, "known_errors": ["Against 9 binding energies of H, O and small molecules on Ru, Rh and Ir, derived from measurements, the mean absolute error was 0.33 eV (29% of the mean size) in rev-vdW-DF2, 0.49 (43%) in r²SCAN+rVV10, 0.33 (29%) in optB88-vdW and 0.29 (25%) in RPBE. In rev-vdW-DF2, all of them were too strong. RPBE's error is mostly that of NH₃ and two alkanes, which it binds too weakly or not at all. In rev-vdW-DF2, 7 differences between them of over 0.2 eV (0.61 on average) were 25% off, and 100% had the right sign. So rev-vdW-DF2 missed our pass mark (0.2 eV and 25%, with differences under 50% off and 85% right in sign). Trends between faces are barely tested. No measured case had a halogen, a precursor or a large ligand, or was on Mo or a compound.", "In all 26 whole reactions that were checked against tabulated enthalpies (of metal halides, carbonyls and RuO₄), all four methods put the way from the gaseous precursor to the film too far uphill, by a mean 1.6 to 1.9 eV a molecule (47% to 57% of the mean size). Their spread doesn't show this error, and how it's shared among the steps is unknown.", "That check is of clean faces. Among spectators only two values were checked, water's binding among O on Ru and CO's barrier to burning among O on Rh (with 0.44 of a layer, against the measured 0.5), and the mean absolute error was 0.18 eV (20% of the mean size) in rev-vdW-DF2, 0.33 (37%) in r²SCAN+rVV10, 0.18 (21%) in optB88-vdW and 0.27 (30%) in RPBE. These are too few for a pass.", "A lower arrangement may exist. A fragment that is no step's reactant has seldom had such a start.", "Of 161 random states and tops on covered faces, a search twice as long from another seed found one lower by over 0.1 eV for 29 (18%), by 1.12 eV at most, and only a higher one for 25. It found one for 1 of the 2 that had none.", "In 14 random cases with no spin in the narrower cells, VASP's r²SCAN+rVV10 gave the saddles' heights over their two ends within 0.008 eV of this program's on average (1.0% of their mean size), and 0.04 eV at worst."], "search": "The learned potential PET-MAD relaxed 112 starts, and then 64 changes to the lowest. The starts brought the free molecule down onto the layer, and as that could bond its centre to the surface, 48 more were docked. Another learned potential relaxed the lowest again, with more starts. DFT relaxed 5 of the proposed structures.", "reaction": "AlH(CH3)2(g) → AlH(CH3)2*", "its_energy_eV": {"covered": {"rev-vdW-DF2": -1.46, "r²SCAN+rVV10": -1.72, "optB88-vdW": -1.51, "RPBE": -0.94, "range": "0.78 eV, 55% of their mean size (0.26 eV without RPBE)", "signs": "agree"}, "clean": {"rev-vdW-DF2": -1.99, "r²SCAN+rVV10": -2.23, "optB88-vdW": -1.97, "RPBE": -1.28}}, "rise_from_the_clean_face_eV": {"rev-vdW-DF2": 0.53, "r²SCAN+rVV10": 0.52, "optB88-vdW": 0.47, "RPBE": 0.34, "range": "0.19 eV, 41% of their mean size (0.06 eV without RPBE)", "signs": "agree"}, "in_rev-vdW-DF2": {"bonded": "Al to 2 Al; H to 1 Al", "bonded_on_the_clean_face": "Al to 4 Al and 1 Ru; C to 1 Al; H to 1 Al", "bonds_to_the_slab_Å": {"Al1–Al(l)": [2.65, 3.02], "H10–Al(l)": [1.67]}, "own_bonds_Å": {"Al1–C2": 1.97, "Al1–C6": 1.97, "Al1–H10": 1.81}, "bader_charge_e": -0.19, "bader_charges_e": {"Al1": 2.06, "C2": -0.7, "C6": -0.7}, "work_function_eV": {"the_layer_alone": 4.3, "with_it": 4.38}, "wavenumbers_cm-1": "19 70 77 94 100 107 118 168 212 468 541 592 627 649 668 706 963 1164 1170 1393 1396 1398 1405 1606 2919 2930 2993 2997 3001 3007", "structure_Å": "Al1 0.00 0.00 5.36; C2 -1.37 0.77 6.55; H3 -0.90 1.36 7.36; H4 -1.97 -0.02 7.01; H5 -2.06 1.44 6.01; C6 1.61 -0.98 5.92; H7 2.34 -1.10 5.10; H8 2.13 -0.47 6.75; H9 1.35 -2.00 6.27; H10 0.70 1.51 4.67; Al(l) 0.79 1.74 3.02; Al(l) -1.06 -1.01 3.15"}, "doubts": ["Some of these results are doubtful; see the notes after them."], "notes_on_the_results": {"doubts": ["The layer itself may not last. In rev-vdW-DF2 a structure of it in which a copy rose out of contact with the slab lay 0.46 eV lower, and was set aside."]}, "run_times": ["a search for a fragment's layers with the learned potential PET-MAD (108 atoms): 731 s on 16 vCPUs (AMD EPYC).", "anneals by molecular dynamics, and relaxations with a learned potential, and not DFT (100 atoms): 118 s on one shared H100.", "relaxations with a learned potential, and not DFT, 2 runs (100 to 110 atoms): 1 to 47 s each on one shared H100.", "rev-vdW-DF2 relaxation of a slab in our DFT code, 10 runs (100 to 110 atoms): 37 to 382 s each on 16 vCPUs (AMD EPYC, Intel Xeon).", "rev-vdW-DF2 single point on a slab in our DFT code, with a search for lower electronic states, 4 runs (100 to 110 atoms): 21 to 1,519 s each on 16 vCPUs (AMD EPYC, Intel Xeon).", "a search for a fragment's poses with the learned potential PET-MAD (110 atoms): 1,181 s on 16 vCPUs (AMD EPYC).", "r²SCAN+rVV10 single point on a slab in our DFT code, with a search for lower electronic states, 2 runs (100 to 110 atoms): 182 to 263 s each on 16 vCPUs (Intel Xeon).", "optB88-vdW single point on a slab in our DFT code, with a search for lower electronic states, 2 runs (100 to 110 atoms): 52 to 59 s each on 16 vCPUs (AMD EPYC).", "RPBE single point on a slab in our DFT code, with a search for lower electronic states, 2 runs (100 to 110 atoms): 59 to 89 s each on 16 vCPUs (Intel Xeon).", "rev-vdW-DF2 force constants of an adsorbate by finite differences in our DFT code, 2 runs (110 atoms): 1,362 to 1,466 s each on 16 vCPUs (Intel Xeon)."]}